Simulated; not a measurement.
{"formula": "CdBiSb", "space_group": "C2/m", "property": "optical response and colour of a metal", "method": {"name": "r²SCAN+rVV10", "program": "dft", "known_error": "In our tests on 21 metals, its reflectance near 633 nm missed the measured one by 4 percentage points in the median, but by 19 to 28 in copper, TiN and AuAl₂, and in an earlier test by 38 in VN."}, "notes": ["The spectrum is that of independent particles, without local fields or spin–orbit coupling. The free electrons' damping isn't calculated, but taken as 0.1 eV. The transitions between bands are smeared by 0.1 eV, and their lifetimes, which would smooth peaks and dips, are left out.", "A reflectance is a flat surface's at normal incidence, and the colour is that of its mirror reflection in daylight. They and ε are means over polarisations. The film is free-standing and has that mean ε, and the sunlight is AM1.5G. The sphere is far smaller than the wavelength, and a value for a range is a mean over photon energy.", "The lowest plasmon is taken as the first energy at which ε₁ rises through zero with an ε₂ under 2, or under 5 if that zero is sharp. The strongest peak of energy loss can lie far higher. Over 8 eV ε₁ often grazes zero, so the plasmon can be many eV wide, and another zero could have counted. Its energy hasn't been tested against measurement."], "structure": {"cell": {"a": 13.066, "b": 4.247, "c": 6.327, "beta": 101.5}, "sites": [["Cd", "4i", 0.0082, 0, 0.2561], ["Bi", "4i", 0.3386, 0, 0.2971], ["Sb", "4i", 0.3403, 0, 0.7988]], "relaxed_in": "r²SCAN+rVV10", "starting_structure": "a calculated one from the Alexandria database"}, "values": {"unscreened_plasma_energy_of_free_electrons_eV": 6.8, "least_unscreened_plasma_energy_over_polarisations_eV": 6.4, "polarisation_of_plasmon_and_onset": "none, as they are those of the mean ε", "lowest_plasmon_eV": 12.65, "interband_onset_eV": null, "reflectance_percent": {"450 nm": 77, "550 nm": 80, "633 nm": 82, "650 nm": 83}, "permittivity_at_633_nm": {"ε1": -25, "ε2": 17}, "interband_ε2": {"0.5 eV": 185, "0.75 eV": 84, "1 eV": 41, "1.25 eV": 34, "1.5 eV": 26, "2 eV": 16, "3 eV": 7.8, "5 eV": 4.1}, "plasmonic_quality_−ε1/ε2_at_633_nm": 1.5, "colour_CIELAB": {"L*": 92, "a*": 0, "b*": 3, "C*": 3}, "sunlight_absorbed_by_an_opaque_piece_percent": 17, "daylight_through_a_10_nm_film_percent": 20, "width_of_hyperbolic_range_eV": 0.0, "absorption_of_a_small_sphere_in_water_um2_per_um3": {"400 to 700 nm": 10, "700 to 1350 nm": 1.7}, "mean_interband_ε2_from_800_to_2500_nm": 62}, "ground_state": {"method": "r²SCAN+rVV10", "program": "dft", "energy_above_hull_meV_per_atom": 124, "magnetic_order": "none"}, "notes_on_the_results": {"notes": ["The free electrons' plasma energy is 6.80 eV (7.1 along b, 6.9 at 13° from c and 6.4 at 25° from a). With the transitions between bands, the lowest plasmon lies at 12.65 eV, where the mean ε₁ rises through zero and ε₂, with the free electrons' part, is 0.63.", "Up to 8 eV, the mean ε₂ of the transitions between bands has a local peak of 4.7 at 4.7 eV. It is already over 1 at 0.3 eV, the lowest energy that is looked at, so no onset is given. A clear window, in which it stays under 1 just above the plasmon, is looked for only where the plasmon lies under 5 eV.", "At 633 nm, by axis, ε is −29 + 19i along b, −25 + 9.3i at 13° from c and −21 + 24i at 25° from a. Depending on the polarisation, the reflectance runs from 75 to 89%, a contrast of 13 points by the unrounded values.", "The absorption of a small sphere of it in water has no strong, clear peak between 0.5 and 5 eV, but rises to 127 μm² per μm³ by 5 eV. The sphere's plasmon needs ε₁ near −3.5 and a small ε₂."]}, "run_times": {"this_property": ["r²SCAN+rVV10 single point with independent-particle optics (6 atoms, 360 k-points, 180-point k-mesh for the optics, 99 bands, k·p interpolation between the k-points): 3.6 min on 4 vCPUs (Intel Xeon)."]}}